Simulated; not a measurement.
{"formula": "Pd3PtBi2", "space_group": "Immm", "property": "optical response and colour of a metal", "method": {"name": "r²SCAN", "program": "dft", "known_error": "In our tests on 21 metals, its reflectance near 633 nm missed the measured one by 4 percentage points in the median, but by 19 to 28 in copper, TiN and AuAl₂, and in an earlier test by 38 in VN."}, "notes": ["The spectrum is that of independent particles, without local fields or spin–orbit coupling. The free electrons' damping isn't calculated, but taken as 0.1 eV. The transitions between bands are smeared by 0.1 eV, and their lifetimes, which would smooth peaks and dips, are left out.", "A reflectance is a flat surface's at normal incidence, and the colour is that of its mirror reflection in daylight. They and ε are means over polarisations. The film is free-standing and has that mean ε, and the sunlight is AM1.5G. The sphere is far smaller than the wavelength, and a value for a range is a mean over photon energy.", "The lowest plasmon is taken as the first energy at which ε₁ rises through zero with an ε₂ under 2, or under 5 if that zero is sharp. The strongest peak of energy loss can lie far higher. Over 8 eV ε₁ often grazes zero, so the plasmon can be many eV wide, and another zero could have counted. Its energy hasn't been tested against measurement."], "values": {"unscreened_plasma_energy_of_free_electrons_eV": 4.2, "least_unscreened_plasma_energy_over_polarisations_eV": 3.79, "polarisation_of_plasmon_and_onset": "along c", "lowest_plasmon_eV": 12.55, "interband_onset_eV": null, "reflectance_percent": {"450 nm": 61, "550 nm": 65, "633 nm": 65, "650 nm": 65}, "permittivity_at_633_nm": {"ε1": -9.9, "ε2": 29}, "interband_ε2": {"0.5 eV": 47, "0.75 eV": 50, "1 eV": 53, "1.25 eV": 52, "1.5 eV": 37, "2 eV": 27, "3 eV": 13, "5 eV": 7.4}, "plasmonic_quality_−ε1/ε2_at_633_nm": 0.34, "colour_CIELAB": {"L*": 84, "a*": -1, "b*": 4, "C*": 4}, "sunlight_absorbed_by_an_opaque_piece_percent": 34, "daylight_through_a_10_nm_film_percent": 18, "width_of_hyperbolic_range_eV": 0.0, "absorption_of_a_small_sphere_in_water_um2_per_um3": {"400 to 700 nm": 14, "700 to 1350 nm": 3.6}, "mean_interband_ε2_from_800_to_2500_nm": 49}, "structure": {"cell": {"a": 4.057, "b": 4.123, "c": 13.796}, "sites": [["Pd", "2a", 0, 0, 0], ["Pd", "4j", 0.5, 0, 0.139], ["Pt", "2c", 0.5, 0.5, 0], ["Bi", "4j", 0.5, 0, 0.3443]], "relaxed_in": "r²SCAN", "starting_structure": "a calculated one from the Alexandria database"}, "ground_state": {"method": "r²SCAN", "program": "dft", "energy_above_hull_meV_per_atom": 62, "magnetic_order": "none"}, "notes_on_the_results": {"notes": ["The free electrons' plasma energy is 4.20 eV (4.0 along a, 3.8 along b and 4.8 along c). The plasmon is given for light polarised along c, where the crystal conducts best. That polarisation's ε₁ first rises through zero at 1.80 eV, but with an ε₂ of 21 that is too damped to count as a plasmon. The lowest zero that is sharp, or has little loss, is the plasmon at 12.55 eV.", "Up to 8 eV, the mean ε₂ of the transitions between bands has a local peak of 53 at 1.1 eV. For light polarised along c, the ε₂ of the transitions between bands is already over 1 at 0.3 eV, the lowest energy that is looked at, so no onset is given. A clear window, in which it stays under 1 just above the plasmon, is looked for only where the plasmon lies under 5 eV.", "At 633 nm, by axis, ε is −15 + 32i along a, −14 + 31i along b and −0.08 + 22i along c. Depending on the polarisation, it reflects 70% along a, 70% along b and 56% along c, a contrast of 15 points by the unrounded values.", "The absorption of a small sphere of it in water has no strong, clear peak between 0.5 and 5 eV, but rises to 71 μm² per μm³ by 5 eV. The sphere's plasmon needs ε₁ near −3.5 and a small ε₂.", "From 0.51 eV to 1.24 eV, ε₁ is negative for one polarisation and positive for another, and that is the widest of several such stretches. But to count as hyperbolic it has to be larger in size than ε₂ in both, and no such range is 0.05 eV wide. Within that stretch it comes nearest at 0.66 eV, where ε is 12 + 63i along a, 23 + 44i along b and −27 + 51i along c."]}, "run_times": {"this_property": ["r²SCAN single point with independent-particle optics (6 atoms, 512 k-points, 106 bands, k·p interpolation between the k-points): 96 s on 4 vCPUs (AMD EPYC)."]}}